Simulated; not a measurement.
{"formula": "ZrVO4", "space_group": "C2/m", "property": "surface energy and band edges", "of": {"face": "(0 1 0)", "termination": "ZrVO4, with ZrVO4 at 1.93 Å beneath it as cut"}, "method": {"name": "r²SCAN+U (U = 1 eV on V) on a slab, with HSE06 for the band edges that are marked so", "program": "dft", "known_error": "Magnets with a gap are untested, and on ten faces of other crystals ionisation energies were on average 0.8 eV too low in r²SCAN and 0.4 eV off in HSE06, and up to 1.7 and 1.1 too low. No slab in those tests had a U."}, "notes": ["The slab was started in the crystal's magnetic order, and no other was tried at the face.", "The band edges are the crystal's own, and leave out the face's states in the gap.", "The moments are sizes, for each element's outermost atoms, however deep those lie. Each is within a sphere whose radius is about 0.4 of its atom's shortest bond, so a change in that bond at the face changes the value by that alone.", "The cut breaks 4.9 V–O (2.01 Å) and 4.9 Zr–O (2.03 Å) bonds per nm², for the two new faces together.", "The slab is bare and stoichiometric. A learned potential (PET-OMat) chose its cut and starting positions, from which r²SCAN+U relaxed it, with its middle held. A reconstruction may have been missed.", "The remaining notes are on the crystal's structure and ground state.", "r²SCAN+U can choose the wrong magnetic order, or give one to a crystal that really has none.", "A U can give moments to a compound with one d electron that really has none, as it does the metal SrVO₃, and VO₂, whose ions really pair."], "caution": "Some of these results are doubtful; see the notes after them.", "values": {"surface_energy_J_per_m2": 0.99, "ionisation_energy_eV": 5.52, "electron_affinity_eV": 4.02, "ionisation_energy_hse06_eV": 6.61, "electron_affinity_hse06_eV": 3.5, "gap_at_face_eV": 1.24, "filled_surface_states_above_valence_top_eV": 0.26, "tensile_surface_stress_averaged_over_directions_N_per_m": 1.9, "outer_atoms_move_out_from_slab_middle_A": {"Zr": -0.04, "V": -0.14, "O": {"least": -0.1, "greatest": 0.24}}, "moment_within_spheres_of_topmost_atoms_μB": {"V": 0.73}, "their_moment_within_spheres_in_the_crystal_μB": {"V": 0.74}}, "structure": {"cell": {"a": 12.787, "b": 3.865, "c": 6.688, "beta": 107.46}, "sites": [["Zr", "4i", 0.1047, 0, 0.2123], ["V", "4i", 0.1951, 0, 0.7961], ["O", "4i", 0.0608, 0, 0.8799], ["O", "4i", 0.1284, 0, 0.5388], ["O", "4i", 0.2654, 0, 0.1387], ["O", "4i", 0.3448, 0, 0.7664]], "relaxed_in": "r²SCAN+U (U = 1 eV on V)", "starting_structure": "a calculated one from the Alexandria database", "slab": {"atoms": 120, "thickness_A": 19.3, "surface_cell": {"a": 6.69, "b": 12.53, "gamma": 76.8}}}, "ground_state": {"method": "r²SCAN+U", "program": "dft", "energy_above_hull_meV_per_atom": 56, "magnetic_order": "antiferromagnetic", "kind_of_order_is_decided_in_this_method": false}, "notes_on_the_results": {"notes": ["In HSE06 the crystal and the slab may have their open shells in different states, so its band edges are less sure.", "In the slab's middle, the orbitals that have a U started from the crystal's own filling. Near its faces they went on from a thinner slab's, which had started from that too. The free atoms were slightly shaken. Some or all of the outer V ions ended in another filling than the crystal's. The outer ions' other fillings weren't searched, and one may lie lower.", "The remaining notes are on the crystal's structure and ground state.", "Another structure of this formula, one from Alexandria in space group P2/c, lies 51 meV per atom below the crystal.", "The magnetic order is undecided, since the lowest states are too close to rank with confidence.", "The gap depends on the order: in r²SCAN+U and on the same k-points, another state, with a net moment of 1.0 μB per formula unit, has a gap that is 0.08 eV narrower."]}, "run_times": {"this_property": ["The learned potential PET-OMat, first guess at the structure, which DFT may not use (24 atoms): 14 s on 4 vCPUs (AMD EPYC).", "The learned potential PET-OMat, screening and relaxations of candidate slabs, 3 runs (at most 96 atoms): from 73 s (1 face) to 12 min (13 faces) on 16 vCPUs (AMD EPYC), summing to 16 min.", "r²SCAN+U relaxation in a fixed cell, 11 runs (spin-polarised): from 33 s (24 atoms, 42 k-points, 6 steps) to 19 min (96 atoms, 6 k-points, cell with vacuum, 22 steps) on 16 vCPUs (AMD EPYC), summing to 48 min.", "r²SCAN+U single point, 15 runs (spin-polarised): from 8 s (24 atoms, 42 k-points) to 3.6 min (96 atoms, 12 k-points, cell with vacuum) on 16 vCPUs (AMD EPYC), summing to 14 min.", "r²SCAN+U single point with band energies, 3 runs (spin-polarised, cell with vacuum): from 3.2 min (72 atoms, 12 k-points, bands at 26 k-points) to 5.4 min (120 atoms, 6 k-points, bands at 17 k-points) on 16 vCPUs (AMD EPYC), summing to 13 min.", "r²SCAN+U single point with band energies (24 atoms, 30 k-points, bands at 1 k-point, spin-polarised): 18 s on 4 vCPUs (AMD EPYC).", "HSE06 single point with band energies (24 atoms, 30 k-points, bands at 4 k-points, spin-polarised): 56 s on 16 vCPUs (AMD EPYC).", "HSE06 single point, 3 runs (spin-polarised, cell with vacuum): from 33 min (72 atoms, 2 k-points) to 52 min (48 atoms, 4 k-points) on 16 vCPUs (AMD EPYC), summing to 2.0 h.", "Together these used 56 vCPU-hours.", "These runs were for 4 cuts of its faces together."]}}